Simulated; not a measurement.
{"formula": "MnSnGe2Br8", "space_group": "P-1", "property": "altermagnetism and spin splitting", "method": {"name": "r²SCAN+U+rVV10 (U = 1.7 eV on Mn)", "program": "dft", "known_error": "Its classing of a given order agreed with a second analysis for all 137 antiferromagnets in our tests, so it is as sure as the calculated order and structure."}, "notes": ["In the calculated order, spins are opposed in all of the Mn–Mn pairs at 6.37 Å and in none at 6.89 Å. The real crystal's pattern can be another.", "The values leave out spin–orbit coupling.", "The remaining notes are on the crystal's structure and ground state.", "In our tests on five chlorides and bromides, the gap in r²SCAN with a U was up to 1.5 eV too narrow.", "r²SCAN+U+rVV10 can choose the wrong magnetic order, or give one to a crystal that really has none."], "structure": {"cell": {"a": 6.366, "b": 6.894, "c": 8.369, "alpha": 89.32, "beta": 89.99, "gamma": 88.31}, "sites": [["Mn", "1a", 0, 0, 0], ["Sn", "1b", 0, 0, 0.5], ["Ge", "2i", 0.4692, 0.4621, 0.7618], ["Br", "2i", 0.2276, 0.8284, 0.7751], ["Br", "2i", 0.236, 0.3279, 0.981], ["Br", "2i", 0.2661, 0.8642, 0.2313], ["Br", "2i", 0.2599, 0.3485, 0.5222]], "relaxed_in": "r²SCAN+U+rVV10 (U = 1.7 eV on Mn)", "starting_structure": "a calculated one from the Alexandria database"}, "values": {"is_altermagnet": false, "largest_spin_moment_within_a_sphere_μB": 4.53}, "ground_state": {"method": "r²SCAN+U+rVV10", "program": "dft", "energy_above_hull_meV_per_atom": 50, "magnetic_order": "antiferromagnetic"}, "notes_on_the_results": {"notes": ["It isn't an altermagnet, since a translation takes one spin's atoms to the other's, which makes the two spins' bands the same at every k-point. None of the orders that were searched is one."]}}